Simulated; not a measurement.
{"formula": "AgNb2Se2S4", "space_group": "C2/m", "property": "one free layer's structure and bands, and the energy to peel it off the crystal", "method": {"name": "r²SCAN+rVV10", "program": "dft", "known_error": "In our tests its exfoliation energies lay within the wide scatter of measurements for three crystals and 35% under the one measurement for a fourth, and of gapless layers only graphene has been compared, whose work function it put 0.3 eV too low."}, "notes": ["The layer's values leave out spin–orbit coupling.", "The shortest contact between the crystal's layers is S–S.", "The layer was relaxed with about 14 Å of vacuum between its images, keeping its symmetry, and wasn't tested for distortions or unstable vibrations. Its cell is converged to about 0.3% by its stress, with any steps made between relaxations in fixed cells.", "The space group and the ground state are the bulk crystal's, as are the sizes of the errors in the later notes, though their warnings about the method hold for the layer too."], "values": {"exfoliation_energy_meV_per_Å2": 22.4, "exfoliation_energy_meV_per_atom": 78, "layer_band_gap_eV": 0.0, "layer_states_at_fermi_level_per_eV_per_atom": 0.48, "layer_work_function_eV": 5.57, "layer_magnetic_order": "none", "layer_thickness_between_outermost_nuclei_Å": 3.62, "layer_strain_when_freed_percent": {"least": -0.2, "greatest": -0.1}, "layer_spacing_in_the_crystal_Å": 5.98, "shortest_contact_between_layers_Å": 3.49}, "structure": {"free_layer": {"layer_group_in_its_standard_setting": "c2/m11", "cell": {"a": 3.287, "b": 9.653, "gamma": 99.8}, "columns": ["element", "x", "y", "height_Å"], "atoms": [["Ag", 0.0, 0.0, 0.0], ["Nb", 0.3464, 0.6928, -0.447], ["Nb", 0.6536, 0.3072, 0.447], ["Se", 0.112, 0.2241, -1.453], ["Se", 0.888, 0.7759, 1.453], ["S", 0.9118, 0.8236, -1.81], ["S", 0.7579, 0.5157, -1.27], ["S", 0.2422, 0.4843, 1.27], ["S", 0.0882, 0.1764, 1.81]], "relaxed_in": "r²SCAN+rVV10"}, "bulk_crystal": {"cell": {"a": 12.282, "b": 3.292, "c": 10.089, "beta": 113.09}, "sites": [["Ag", "2a", 0, 0, 0], ["Nb", "4i", 0.3138, 0, 0.7029], ["Se", "4i", 0.0096, 0, 0.2608], ["S", "4i", 0.2173, 0, 0.1323], ["S", "4i", 0.3334, 0, 0.4537]], "relaxed_in": "r²SCAN+rVV10", "starting_structure": "a calculated one from the Open Quantum Materials Database"}}, "ground_state": {"method": "r²SCAN+rVV10", "program": "dft", "energy_above_hull_meV_per_atom": 82, "magnetic_order": "none"}, "run_times": {"this_property": ["r²SCAN+rVV10 single point, 15 runs (9 atoms): from 7 s (102 k-points, cell with vacuum) to 53 s (1,122 k-points) on 16 vCPUs, summing to 5.8 min.", "r²SCAN+rVV10 relaxation in a fixed cell, 4 runs (9 atoms, 102 k-points, cell with vacuum): from 10 s (4 steps) to 14 s (6 steps) on 16 vCPUs (AMD EPYC), summing to 47 s.", "r²SCAN+rVV10 single point with band energies (9 atoms, 102 k-points, bands at 114 k-points, cell with vacuum): 9 s on 16 vCPUs (AMD EPYC).", "Together these used 1.8 vCPU-hours."]}}